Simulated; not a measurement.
{"formula": "FeVO3", "space_group": "P2_1/c", "property": "refractive index and optical absorption", "method": {"name": "r²SCAN+U by independent particles, moved to HSE06's gap, without excitons, local fields, phonons or spin–orbit coupling", "program": "dft", "known_error": "We have no test on magnets, and in our tests on 54 other crystals with direct gaps over 1.2 eV, it missed the refractive index measured below the gap by 3% on average."}, "notes": ["In a magnet one shift for all transitions is crude, and those within an ion's own shell, which colour many such crystals, are missing.", "HSE06 can hold up moments and open a false gap in a compound that is really a metal, as many with one d electron or a mixed valence are.", "The onsets share the error of HSE06's gap. In our tests on 44 magnetic insulators of 3d metals, HSE06 missed the measured gap, mostly an edge of absorption, by 0.7 eV on average, and was usually too wide.", "The remaining notes are on the crystal's structure and ground state.", "In our tests on oxides, the gap in r²SCAN with a U missed measured ones by 0.5 eV on average, and was about as often too wide as too narrow.", "r²SCAN+U can choose the wrong magnetic order, or give one to a crystal that really has none."], "caution": "The crystal's structure or ground state is in some doubt; see the notes after the results.", "structure": {"cell": {"a": 6.057, "b": 5.113, "c": 6.966, "beta": 98.2}, "sites": [["Fe", "4e", 0.201, 0.2258, 0.2371], ["V", "4e", 0.3817, 0.7509, 0.4094], ["O", "4e", 0.1164, 0.6412, 0.8346], ["O", "4e", 0.2973, 0.0953, 0.9929], ["O", "4e", 0.438, 0.5682, 0.1626]], "relaxed_in": "r²SCAN+U (U = 2.5 eV on Fe and 1 eV on V)", "starting_structure": "a calculated one from the Open Quantum Materials Database"}, "values": {"refractive_index_at_long_wavelengths": 2.43, "electronic_permittivity": 5.9, "refractive_index_at_589_nm": 2.97, "refractive_index_at_589_nm_by_polarisation": {"nearly perpendicular to the ab plane": 2.64, "along b": 2.74, "at 4° from a": 3.46}, "birefringence_at_long_wavelengths": 0.366, "birefringence_at_589_nm": 0.822, "abbe_number": null, "onset_of_direct_absorption_at_1_per_μm_eV": 2.04, "onset_above_band_gap_eV": 0.07, "onset_of_direct_absorption_at_10_per_μm_eV": 2.18, "direct_absorption_at_589_nm_per_μm": 4.5, "efficiency_of_an_ideal_solar_cell_0.5_μm_thick_by_direct_absorption_percent": 21.0}, "ground_state": {"method": "r²SCAN+U", "program": "dft", "energy_above_hull_meV_per_atom": 34, "magnetic_order": "antiferromagnetic"}, "notes_on_the_results": {"notes": ["Every transition is moved up by 0.71 eV, which makes the least direct gap 2.02 eV, as in HSE06. The band gap in HSE06 is 1.96 eV, and without phonons nothing is absorbed between the two.", "The transition across r²SCAN+U's least direct gap is weak: its Kane energy 2|p|²/m is 0.01 eV, as a mean over polarisations. No transition at that point up to 3.0 eV higher has a mean Kane energy of 1 eV.", "Some polarisation reaches 1 per μm at 2.02 eV, and at 2.13 eV all of them do, a spread of 0.11 eV. The first polarisation lies at 14° from a and the last at 29° from c, 82° apart.", "Up to 9 eV, the mean ε₂, smoothed by 0.1 eV, has peaks of 2.1 at 2.3 eV, 4.6 at 3.4 eV and 6.2 at 7.4 eV.", "Light of 589 nm lies above the direct gap, so the index there is the real part of a complex one, which we haven't tested and which can change fast with the wavelength. The mean index doesn't rise from 656 nm to 486, where it is 2.69 and 2.63, so it has no Abbe number.", "Sunlight (AM1.5G) offers 15.4 mA/cm² above the band gap of 1.96 eV, of which a film 500 nm thick on a mirror, with no reflection at its front, absorbs 13.8 by direct transitions. With only the radiative loss of a perfect absorber with that gap, a film's efficiency would be 21.0%.", "The remaining notes are on the crystal's structure and ground state.", "The crystal lies 34 meV per atom above another structure of this formula, one built by analogy with a form of FeCrO₃, in space group R-3."]}, "run_times": {"this_property": ["HSE06 single point with band energies (40 atoms, 18 k-points, bands at 8 k-points, spin-polarised): 97 s on 32 vCPUs (AMD EPYC).", "r²SCAN+U single point with independent-particle optics (40 atoms, 96 k-points, 369 bands, k·p interpolation between the k-points, spin-polarised): 3.4 min on 16 vCPUs (AMD EPYC).", "r²SCAN+U single point with independent-particle optics (40 atoms, 96 k-points, 1 k-point for the optics, 129 empty bands, spin-polarised): 5.0 min on 16 vCPUs (AMD EPYC).", "Together these used 3.1 vCPU-hours."]}}